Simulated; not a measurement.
{"formula": "Rh2MnAl", "space_group": "P4/mmm", "property": "magnetocrystalline anisotropy and orbital moments", "method": {"name": "r²SCAN with spin–orbit coupling, in the projected form, by second variation, summed by tetrahedra", "program": "dft", "known_error": "On 20 ferromagnetic metals in our tests, given their measured structures and orders, it had the measured easy direction for 16 and the anisotropy constant within a factor of two for 10, but another order can reverse its sign. r²SCAN has no unique form for spins that can tilt. On 60 random magnets with small cells, in the DFT code but with smearing, older PAW data and coarser k-meshes, the spin–orbit part in its multicollinear form, which we trust less, differed from the projected form's by a median of 21%, and had the other sign for 6. In the projected form, second variation came within 10% of self-consistent runs for 56 of the 58 of those that had both."}, "notes": ["The anisotropy is for 0 K, and includes the dipolar energy. We haven't tested the orbital moments against measurements.", "The remaining notes are on the crystal's structure and ground state.", "r²SCAN can give a metal moments that are too large, or that the real one lacks, and can choose the wrong order."], "structure": {"cell": {"a": 4.243, "c": 3.011}, "sites": [["Rh", "2e", 0, 0.5, 0.5], ["Mn", "1a", 0, 0, 0], ["Al", "1c", 0.5, 0.5, 0]], "relaxed_in": "r²SCAN", "starting_structure": "a calculated one from the Open Quantum Materials Database"}, "values": {"anisotropy_constant_MJ_per_m3": -0.17, "anisotropy_energy_meV_per_magnetic_atom": -0.059, "easy_plane_at_right_angles_to": "c", "direction_is_clear_of_the_k_point_error": true, "field_that_turns_it_out_of_the_plane_T": 0.47, "spin_magnetisation_T": 0.93, "orbital_moments_μB": {"spins along c": {"Rh": -0.003, "Mn": 0.02}, "spins along a": {"Rh": 0.001, "Mn": 0.021}}}, "ground_state": {"method": "r²SCAN", "program": "dft", "energy_above_hull_meV_per_atom": 13, "magnetic_order": "ferromagnetic"}, "notes_on_the_results": {"notes": ["Spin–orbit coupling is added to the collinear state by second variation. In r²SCAN the spin moments within atomic spheres are Rh 0.32, Mn 3.78, Al −0.06 μB. The magnetic atoms are taken to be those of Mn.", "The spins lie in the plane at right angles to c. Along c they cost 0.059 meV per magnetic atom more, so K = −0.173 MJ/m³, to within about 0.045 from the k-points and how they are summed.", "In meV per magnetic atom, the energy along a less that along c is made of −0.149 from spin–orbit coupling in second variation with smearing, +0.029 from removing the smearing and +0.061 from the dipolar fields between the atoms (without a sample's shape). Half the change in each element's spin–orbit energy is Rh −0.214, Mn +0.059, Al +0.004. That splits what two elements cause together equally between them, and would add up to the first part if second order were exact.", "Orbital moments are means over a site's atoms, projected on orthogonalised (Löwdin) atomic orbitals, in second variation, and positive where parallel to the atom's spin.", "As a magnet it has no easy axis, and so no magnetic hardness.", "The dipolar part is summed over the spin density of the run without spin–orbit coupling. It leaves out each atom's field on itself, taking an atom to be all the points that lie nearest to it. With touching spheres as the atoms, it would be +0.060 meV per magnetic atom, in place of +0.061.", "In its projected form, r²SCAN sees the spin density only along the direction that is being tested, so a tilt of the spins away from that direction has no exchange field.", "The finest k-mesh has 18,522 points. The directions' energies are summed on it by tetrahedra, which have no smearing but converge more slowly with the k-mesh. The density, the spin and orbital moments and the elements' shares have a Gaussian smearing of 0.1 eV. The PAW data and the cutoff, of 528 eV, are the defaults of the DFT code.", "The remaining notes are on the crystal's structure and ground state.", "The crystal lies 13 meV per atom above another structure of this formula, one from the Materials Project in space group Fm-3m."]}, "run_times": {"this_property": ["r²SCAN single point (4 atoms, 686 k-points, spin-polarised): 14 s on 4 vCPUs (Intel Xeon).", "NumPy and SciPy, dipolar sum over the spin density: 1 s on 4 vCPUs (Intel Xeon).", "r²SCAN single point with force-theorem magnetic anisotropy, continued from the converged state, 2 runs (4 atoms, 686 k-points, spin-polarised): 1.7 min (5,488-point k-mesh for the non-self-consistent bands) and 6.0 min (18,522-point k-mesh for the non-self-consistent bands) on 4 vCPUs (Intel Xeon).", "Together these used 32 vCPU-minutes."]}}